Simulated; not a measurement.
{"formula": "Ca2Ir2InSn3", "space_group": "Cm", "property": "surface energy and work function", "of": {"face": "(0 0 1)", "terminations": ["Sn, with CaIr at 1.49 Å and In at 3.05 Å beneath it as cut", "Sn, with CaIr at 1.49 Å and Sn at 3.07 Å beneath it as cut"]}, "method": {"name": "r²SCAN on a slab", "program": "dft", "known_error": "In our r²SCAN tests, work functions were 0.2 eV too low on average and up to 0.7 (37 faces of 16 crystals), and five elements' mean surface energies within 21% of measurement; compounds' are untested."}, "notes": ["The surface stress is rough: in our test on one face of a metal, it went from 0.8 to 1.9 N/m with the mesh and the thickness.", "The slab's two sides differ, so its energy and stress are their means, and any pair of numbers is in the order of the terminations.", "The slab is bare and stoichiometric. A learned potential (PET-OMat) chose its cut and starting positions, from which r²SCAN relaxed it, with its middle held. A reconstruction may have been missed, and no other thickness was tried.", "The values leave out spin–orbit coupling."], "values": {"mean_surface_energy_J_per_m2": 0.97, "work_function_eV": [4.24, 4.15], "mean_tensile_surface_stress_averaged_over_directions_N_per_m": 0.8, "outer_atoms_move_out_from_slab_middle_A": [{"Sn": -0.07}, {"Sn": -0.08}]}, "structure": {"cell": {"a": 10.799, "b": 4.354, "c": 7.58, "beta": 90.33}, "sites": [["Ca", "2a", 0, 0, 0], ["Ca", "2a", 0.1354, 0, 0.5013], ["Ir", "2a", 0.279, 0, 0.9974], ["Ir", "2a", 0.8549, 0, 0.5085], ["In", "2a", 0.4257, 0, 0.2985], ["Sn", "2a", 0.4218, 0, 0.7012], ["Sn", "2a", 0.7116, 0, 0.8014], ["Sn", "2a", 0.7183, 0, 0.2058]], "relaxed_in": "r²SCAN", "starting_structure": "a calculated one from the Open Quantum Materials Database", "slab": {"atoms": 16, "thickness_A": 15.2, "surface_cell": {"a": 4.35, "b": 5.82, "gamma": 112.0}}}, "ground_state": {"method": "r²SCAN", "program": "dft", "energy_above_hull_meV_per_atom": 0, "magnetic_order": "none"}, "notes_on_the_results": {"notes": ["The cut breaks 17.0 Ca–Sn (3.25 Å), 12.8 Sn–Sn (3.22 to 3.24 Å) and 8.5 Ir–Sn (2.71 to 2.73 Å) bonds per nm², for the two new faces together.", "Another cut of this face gives 1.03 J/m², as the mean of its two sides."]}, "run_times": {"this_property": ["The learned potential PET-OMat, first guess at the structure, which DFT may not use (8 atoms): 10 s on 4 vCPUs (Intel Xeon).", "The learned potential PET-OMat, screening and relaxations of candidate slabs, 3 runs (at most 112 atoms): from 31 s (1 face) to 1.9 min (14 faces) on 16 vCPUs (Intel Xeon), summing to 3.1 min.", "r²SCAN relaxation in a fixed cell, 4 runs (cell with vacuum, 5 steps): from 26 s (16 atoms, 81 k-points) to 2.0 min (40 atoms, 20 k-points) on 16 vCPUs, summing to 5.4 min.", "r²SCAN single point, 7 runs: from 21 s (8 atoms, 1,521 k-points) to 2.6 min (40 atoms, 48 k-points, cell with vacuum) on 16 vCPUs, summing to 6.9 min.", "Together these used 4.1 vCPU-hours.", "These runs were for 4 cuts of its faces together."]}}